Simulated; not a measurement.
{"material": "amorphous SiO₂/largely crystalline HfO₂ with an oxide layer of 75% B and 25% P", "family": "dipole layers between amorphous silica and largely crystalline hafnia", "design": {"dopant": "P", "codopant": "B", "share": 75}, "added_cations_1e14_per_cm2": {"B": 5.44, "P": 1.81}, "method": "Learned potentials made this structure. NEP89 quenched the two films, and PET-MAD relaxed them, and then, with every mass set to 25 u, melted the middle of the stack at 5000 K, held it at 3200 K for 4.5 ps, cooled it to 1400 K in 9 ps and then to 100 K, and relaxed it. r²SCAN at 500 eV (PAW, Γ point, dipole correction) then relaxed it for up to 12 steps, towards 0.12 eV/Å. Atoms tagged 0 stayed where the potentials put them, and those tagged 2 moved as one body. The undoped stacks' and crystalline oxides' values were calculated beforehand in the DFT code, with the same PAW files. A threshold shift is the vacuum step of a blank, which is the same stack with a layer of HfO₂, less this stack's. In trials with P alone, no chain of bonds joined the silica to the hafnia in 3 of 16 cells. The shift of such a cell is that of two separate faces with the oxide between them, and not of a bonded gate stack.", "check_against_measurements": "This method missed its check: for six elements, differences between mean shifts were 0.32 V off, where 0.25 was allowed and predicting no change gives 0.44. That supports a large change's direction, and not its size. The other quantities are unchecked. No measured shift was compared for B. No measured shift was compared for P.", "limits": "There is no silicon channel, gate metal or fixed charge, and the layer was put at the interface by hand. The potentials have no explicit long-range electrostatics. PET-MAD's energies favour large dipoles more than r²SCAN's do, so it probably exaggerates differences between layers. The slab's free faces can set its gap. The melt's height is fixed by an assumed volume for each oxide, which the added thickness mostly repeats.", "note": "This is one small glass. Its step scatters from glass to glass by 0.6 to 1.2 V, depending on the layer, so only the mean of many is a prediction. A state's shares are as the DFT code divides it among the atoms, and another division would give other shares.", "zero_of_the_shifts": "The blank only adds HfO₂ to HfO₂, which should shift nothing, yet its vacuum step lies 0.26 ± 0.05 V from that of the stack with no layer, for an unknown cause. So the zero of these shifts is unsure by about that much, and those from the blank were mostly more negative than the measured ones.", "threshold_shift_of_all_cells_V": {"mean": -0.31, "standard_error": 0.099, "cells": 124, "mean_from_the_stack_with_no_layer": -0.061}, "r2SCAN": {"vacuum_step_hafnia_less_silica_eV": -1.457, "slab_gap_eV": 4.276, "highest_filled_state_shares": {"O": 0.94, "Si": 0.0, "Hf": 0.03, "P": 0.0, "B": 0.03}, "lowest_empty_state_shares": {"O": 0.39, "Si": 0.0, "Hf": 0.61, "P": 0.0, "B": 0.0}, "threshold_shift_V": -0.005, "largest_force_left_eV_per_angstrom": 0.098, "dopants": {"B": {"effective_coordination_number": 2.94, "oxygen_bond_angstrom": 1.366, "share_of_its_oxygens_on_Si": 0.29, "share_of_its_oxygens_on_Hf": 0.53}, "P": {"effective_coordination_number": 3.91, "oxygen_bond_angstrom": 1.535, "share_of_its_oxygens_on_Si": 0.0, "share_of_its_oxygens_on_Hf": 0.62}}, "Si_O_Si_bridges": 44, "oxygens_on_one_Si": 8, "O_O_bonds": 0}, "structure_from_the_learned_potentials": {"cell_angstrom": [10.5, 10.5, 29.0], "elements": "O Si O O O O O O O O O O O Si Si Si O O Si Si O O O O Si Si O Si Si O Si O Si O O O O Si O Si Si O O O Si O O O O O Si O O O O O O O Si O Si O Si O O Si Si Si Si O O O Hf O O Hf Hf O O O O O O O O O O O O Hf O O O Hf O Hf O O O O O O Hf O Hf O O Hf Hf Hf O O Hf O O O Hf Hf O O O O Hf O Hf Hf O Hf O Hf O Hf O O Hf Hf O O O Hf O O O Hf O O O O P B O O O P B O B O O B B B O O O O", "tags": "0110011100010000110011011111000110010011100000101001011000011110001100111112112222211121222111121121222111221121222211221121212211222112221112121111111111111111111111", "positions_angstrom": [[9.02, 7.674, 6.038], [4.085, 5.948, 14.925], [3.036, 7.239, 10.65], [6.569, 7.898, 8.648], [5.704, 0.952, 7.69], [9.163, 2.726, 13.46], [8.888, 3.891, 17.95], [2.588, 1.863, 9.565], [7.184, 9.766, 6.1], [5.627, 4.313, 5.472], [6.888, 3.154, 7.357], [2.576, 4.681, 9.356], [9.786, 10.264, 5.998], [10.114, 6.482, 6.376], [3.222, 9.884, 6.318], [6.782, 3.162, 5.729], [8.917, 8.157, 13.169], [6.606, 9.105, 12.337], [4.653, 4.762, 6.738], [9.652, 3.538, 6.013], [5.536, 5.611, 10.176], [8.311, 8.1, 10.596], [3.261, 10.345, 7.87], [5.875, 2.882, 9.715], [6.652, 5.221, 13.195], [2.17, 6.228, 9.729], [2.025, 9.77, 10.098], [7.735, 7.968, 12.126], [9.175, 4.836, 8.635], [6.327, 1.685, 5.238], [5.993, 0.391, 6.166], [6.882, 10.196, 10.007], [3.031, 8.826, 10.992], [0.166, 2.249, 5.871], [3.303, 5.57, 6.314], [7.02, 6.556, 12.378], [5.41, 5.811, 7.704], [2.508, 6.942, 6.73], [2.636, 8.978, 12.555], [5.427, 4.072, 10.756], [7.669, 8.917, 9.334], [2.224, 7.022, 8.323], [3.272, 8.268, 6.238], [9.987, 6.098, 7.968], [8.67, 9.215, 6.529], [1.891, 0.118, 5.697], [3.256, 6.75, 13.783], [4.352, 3.371, 7.574], [5.253, 0.834, 12.098], [10.084, 5.055, 5.566], [0.534, 0.724, 6.401], [9.637, 4.208, 10.03], [1.067, 7.062, 6.019], [1.312, 3.472, 11.283], [6.31, 4.056, 12.11], [8.748, 9.251, 8.15], [8.274, 3.358, 5.157], [9.363, 3.619, 7.596], [5.638, 2.512, 8.163], [3.933, 3.601, 11.184], [5.832, 10.051, 11.271], [3.149, 4.684, 15.351], [0.189, 4.639, 11.163], [4.597, 10.316, 5.598], [0.81, 0.624, 8.03], [6.348, 6.304, 8.904], [2.604, 3.323, 10.303], [2.189, 7.97, 13.761], [2.168, 0.381, 8.92], [7.698, 5.417, 8.899], [0.813, 2.684, 14.623], [0.822, 6.042, 10.638], [2.034, 3.334, 16.083], [5.464, 5.427, 14.247], [7.443, 9.166, 20.091], [2.155, 0.807, 23.41], [2.152, 9.716, 19.601], [0.708, 5.975, 19.338], [3.904, 7.206, 23.842], [3.904, 10.013, 23.783], [7.402, 10.015, 23.79], [7.406, 1.956, 23.841], [3.904, 4.764, 23.788], [5.61, 9.217, 17.871], [7.444, 3.934, 20.106], [3.621, 5.884, 19.156], [9.144, 4.81, 21.834], [5.695, 3.676, 18.13], [9.153, 7.532, 22.027], [9.153, 0.81, 23.413], [5.653, 10.058, 21.829], [6.065, 0.58, 14.313], [9.208, 2.764, 15.965], [5.627, 9.986, 19.722], [0.36, 8.843, 20.247], [2.154, 6.058, 23.415], [9.924, 8.424, 15.278], [6.967, 1.217, 16.913], [9.143, 10.059, 21.829], [0.417, 7.462, 17.506], [7.402, 4.766, 23.796], [5.653, 4.81, 21.834], [5.655, 0.808, 23.414], [8.769, 1.171, 19.255], [5.552, 4.98, 19.666], [4.029, 8.702, 20.154], [3.904, 1.954, 23.84], [0.405, 3.394, 22.315], [0.976, 9.197, 16.712], [2.134, 4.611, 19.684], [2.152, 4.806, 21.832], [2.44, 3.337, 18.111], [3.906, 8.644, 22.312], [2.155, 2.279, 22.023], [5.654, 7.531, 22.029], [2.152, 10.054, 21.827], [4.377, 7.518, 18.073], [9.301, 4.87, 19.75], [0.402, 10.014, 23.78], [0.405, 7.206, 23.84], [1.962, 0.675, 15.859], [3.537, 0.65, 19.317], [0.405, 8.643, 22.311], [4.251, 10.06, 15.914], [7.404, 3.399, 22.318], [9.274, 9.808, 19.328], [7.406, 7.208, 23.843], [3.905, 3.395, 22.314], [0.355, 3.628, 20.21], [7.461, 2.354, 18.409], [0.406, 1.955, 23.84], [9.153, 6.06, 23.418], [5.656, 2.282, 22.029], [6.024, 6.652, 18.914], [6.297, 10.136, 16.061], [5.655, 6.059, 23.418], [9.154, 2.283, 22.026], [0.403, 4.764, 23.786], [2.631, 8.675, 17.953], [4.197, 2.307, 18.49], [5.926, 1.431, 19.392], [2.154, 7.528, 22.025], [3.934, 3.52, 20.191], [7.404, 8.648, 22.315], [3.758, 1.101, 14.0], [4.527, 9.328, 10.671], [3.872, 2.028, 16.357], [9.098, 6.695, 18.92], [3.433, 0.756, 15.51], [9.708, 3.702, 16.856], [7.991, 4.71, 13.968], [4.413, 6.812, 16.247], [7.561, 8.692, 15.613], [9.897, 2.072, 14.686], [8.807, 8.822, 16.058], [9.869, 4.825, 12.543], [10.002, 8.01, 13.934], [9.753, 0.617, 14.763], [9.179, 9.383, 17.257], [5.083, 0.85, 13.467], [9.017, 4.103, 13.312], [10.42, 6.816, 18.54], [0.394, 4.297, 16.741], [2.124, 8.647, 15.19], [0.746, 10.452, 18.368], [0.651, 7.49, 13.441]]}, "structure_after_r2SCAN": {"cell_angstrom": [10.5, 10.5, 29.0], "elements": "O Si O O O O O O O O O O O Si Si Si O O Si Si O O O O Si Si O Si Si O Si O Si O O O O Si O Si Si O O O Si O O O O O Si O O O O O O O Si O Si O Si O O Si Si Si Si O O O Hf O O Hf Hf O O O O O O O O O O O O Hf O O O Hf O Hf O O O O O O Hf O Hf O O Hf Hf Hf O O Hf O O O Hf Hf O O O O Hf O Hf Hf O Hf O Hf O Hf O O Hf Hf O O O Hf O O O Hf O O O O P B O O O P B O B O O B B B O O O O", "tags": "0110011100010000110011011111000110010011100000101001011000011110001100111112112222211121222111121121222111221121222211221121212211222112221112121111111111111111111111", "positions_angstrom": [[9.02, 7.674, 6.038], [4.492, 6.254, 14.94], [3.078, 7.274, 10.642], [6.569, 7.898, 8.648], [5.704, 0.952, 7.69], [9.542, 2.556, 13.746], [9.51, 4.354, 17.92], [2.637, 1.861, 9.53], [7.184, 9.766, 6.1], [5.627, 4.313, 5.472], [6.888, 3.154, 7.357], [2.629, 4.698, 9.362], [9.786, 10.264, 5.998], [10.114, 6.482, 6.376], [3.222, 9.884, 6.318], [6.782, 3.162, 5.729], [9.174, 8.313, 13.157], [6.711, 8.892, 12.272], [4.653, 4.762, 6.738], [9.652, 3.538, 6.013], [5.553, 5.643, 10.2], [8.491, 8.078, 10.544], [3.261, 10.345, 7.87], [5.893, 2.917, 9.706], [6.912, 5.203, 13.149], [2.204, 6.242, 9.744], [2.074, 9.768, 10.086], [8.019, 7.932, 12.104], [9.175, 4.836, 8.635], [6.327, 1.685, 5.238], [5.993, 0.391, 6.166], [7.029, 10.164, 10.017], [3.159, 8.869, 10.923], [0.166, 2.249, 5.871], [3.303, 5.57, 6.314], [7.592, 6.404, 12.328], [5.41, 5.811, 7.704], [2.508, 6.942, 6.73], [2.906, 9.154, 12.48], [5.448, 4.095, 10.763], [7.732, 8.865, 9.332], [2.224, 7.022, 8.323], [3.272, 8.268, 6.238], [9.987, 6.098, 7.968], [8.67, 9.215, 6.529], [1.891, 0.118, 5.697], [3.542, 7.064, 13.912], [4.352, 3.371, 7.574], [5.576, 0.786, 12.073], [10.084, 5.055, 5.566], [0.534, 0.724, 6.401], [9.644, 4.24, 10.043], [1.067, 7.062, 6.019], [1.34, 3.412, 11.222], [6.33, 4.094, 12.116], [8.748, 9.251, 8.15], [8.274, 3.358, 5.157], [9.363, 3.619, 7.596], [5.638, 2.512, 8.163], [3.962, 3.594, 11.186], [5.99, 9.954, 11.256], [3.682, 4.905, 15.318], [0.234, 4.591, 11.167], [4.597, 10.316, 5.598], [0.81, 0.624, 8.03], [6.348, 6.304, 8.904], [2.651, 3.315, 10.275], [2.483, 8.274, 13.767], [2.168, 0.381, 8.92], [7.698, 5.417, 8.899], [1.306, 2.978, 14.604], [0.885, 6.006, 10.694], [2.622, 3.542, 16.079], [5.838, 5.788, 14.169], [8.072, 9.539, 20.064], [2.832, 1.211, 23.355], [2.787, 10.128, 19.491], [1.402, 6.293, 19.125], [4.581, 7.61, 23.787], [4.58, 10.417, 23.728], [8.079, 10.419, 23.736], [8.082, 2.36, 23.786], [4.581, 5.167, 23.733], [6.188, 9.58, 17.858], [8.125, 4.33, 20.068], [4.273, 6.275, 19.167], [9.821, 5.214, 21.779], [6.394, 4.062, 18.073], [9.83, 7.935, 21.972], [9.83, 1.213, 23.358], [6.33, 10.462, 21.774], [6.624, 0.707, 14.212], [9.876, 2.932, 16.18], [6.26, 10.382, 19.678], [1.036, 9.231, 20.193], [2.831, 6.462, 23.36], [10.278, 8.646, 15.265], [7.605, 1.513, 16.829], [9.82, 10.462, 21.774], [1.05, 7.871, 17.383], [8.079, 5.17, 23.741], [6.33, 5.214, 21.779], [6.332, 1.212, 23.359], [9.404, 1.54, 19.176], [6.248, 5.371, 19.602], [4.659, 9.086, 20.094], [4.581, 2.358, 23.786], [1.082, 3.798, 22.26], [1.384, 9.678, 16.615], [2.805, 4.966, 19.619], [2.829, 5.209, 21.777], [3.108, 3.66, 18.068], [4.583, 9.047, 22.257], [2.832, 2.683, 21.968], [6.331, 7.935, 21.974], [2.828, 10.458, 21.772], [4.937, 7.895, 18.06], [9.971, 5.294, 19.713], [1.079, 10.417, 23.725], [1.082, 7.61, 23.786], [2.672, 1.271, 15.964], [4.229, 1.032, 19.267], [1.082, 9.047, 22.256], [4.794, 10.37, 15.926], [8.081, 3.803, 22.263], [9.896, 10.171, 19.344], [8.082, 7.611, 23.788], [4.582, 3.798, 22.259], [1.014, 4.032, 20.162], [8.142, 2.713, 18.272], [1.083, 2.358, 23.785], [9.83, 6.464, 23.363], [6.333, 2.685, 21.974], [6.658, 7.033, 18.81], [6.852, 10.432, 16.058], [6.332, 6.463, 23.364], [9.831, 2.686, 21.972], [1.08, 5.168, 23.731], [3.213, 9.097, 17.866], [4.909, 2.696, 18.458], [6.628, 1.812, 19.315], [2.831, 7.932, 21.97], [4.624, 3.904, 20.134], [8.081, 9.052, 22.26], [4.351, 1.421, 14.017], [4.658, 9.352, 10.577], [4.726, 2.382, 16.331], [9.812, 7.146, 18.933], [4.13, 1.155, 15.548], [10.366, 4.028, 16.903], [8.068, 4.382, 13.96], [4.858, 7.105, 16.257], [7.976, 8.855, 15.749], [10.526, 2.203, 14.899], [9.241, 9.016, 16.136], [9.976, 4.632, 12.593], [10.286, 8.218, 13.929], [10.629, 0.754, 15.194], [9.673, 9.649, 17.283], [5.585, 0.973, 13.428], [9.199, 3.881, 13.411], [11.1, 7.211, 18.43], [1.04, 4.604, 16.706], [2.478, 9.21, 15.047], [1.307, 10.862, 18.308], [0.96, 7.732, 13.456]]}, "run_times": ["melt and quench of 2 cells with the learned potential PET-MAD, 64 runs (166 atoms): 1,981 to 5,864 s each on 4 vCPUs (AMD EPYC, Intel Xeon).", "r²SCAN relaxation, 127 runs (166 atoms): 99 to 917 s each on 16 vCPUs (AMD EPYC, Intel Xeon).", "HSE06 single point, 4 runs (166 atoms): 399 to 1,049 s each on 16 vCPUs (AMD EPYC, Intel Xeon)."]}